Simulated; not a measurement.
{"formula": "CeMgGa", "space_group": "P-62m", "property": "magnetic ground state among collinear orders", "method": {"name": "r²SCAN", "program": "dft", "known_error": "On compounds of Ce, Yb and the actinides in our tests, it told rightly whether a magnet has a net moment or is an antiferromagnet in 29 of 41, and gave moments to 30 of 43 that have no magnetic order."}, "notes": ["The moments are spins alone, and a site's is that within a sphere whose radius is about 0.4 of its atom's shortest bond.", "r²SCAN leaves the 4f electron of trivalent Ce at the Fermi level, which can make an insulator a metal. A partly filled 4f shell has several states in r²SCAN, and a calculation can end in one that is up to 0.1 eV per atom above the lowest.", "r²SCAN can give a metal moments that are too large, or that the real one lacks, and can choose the wrong order.", "The moment on Ce is the spin alone, without the orbital moment, which opposes the spin and is usually larger."], "caution": "Some of these results are doubtful; see the notes after them.", "structure": {"cell": {"a": 7.489, "c": 4.587}, "sites": [["Ce", "3f", 0.4235, 0, 0], ["Mg", "3g", 0.7583, 0, 0.5], ["Ga", "1a", 0, 0, 0], ["Ga", "2d", "1/3", "2/3", 0.5]], "relaxed_in": "r²SCAN", "starting_structure": "a measured one from the Crystallography Open Database"}, "values": {"magnetic_order": "antiferromagnetic", "kind_of_order_is_decided_in_this_method": false, "net_moment_μB_per_formula_unit": 0.0, "site_moments_μB": {"Ce": [1.04, -1.04]}, "list_of_orders": [{"order": "the ground state's order (spins opposed in none of the Ce–Ce pairs at 3.87 Å, all at 4.54 Å and none at 7.45 Å)", "energy_meV_per_magnetic_atom": -96}, {"order": "spins opposed in 2/3 of the Ce–Ce pairs at 3.87 Å, all at 4.54 Å and 2/3 at 7.45 Å", "energy_meV_per_magnetic_atom": -91}, {"order": "spins opposed in 2/3 of the Ce–Ce pairs at 3.87 Å, all at 4.54 Å and none at 7.45 Å", "energy_meV_per_magnetic_atom": -88}, {"order": "spins opposed in 2/3 of the Ce–Ce pairs at 3.87 Å, none at 4.54 Å and none at 7.45 Å", "energy_meV_per_magnetic_atom": -88}, {"order": "parallel spins", "energy_meV_per_magnetic_atom": 0}]}, "measured": ["The measured magnetic order is antiferromagnetic (quoted by Matar et al., Solid State Sciences, 2015).", "A real order can be non-collinear, or repeat over a longer distance than any of the few arrangements that are calculated."], "ground_state": {"method": "r²SCAN", "program": "dft", "energy_above_hull_meV_per_atom": 0}, "notes_on_the_results": {"notes": ["By their coarse meshes of k-points, the list's energies can be several meV off.", "The magnetic order is undecided, since the states that were compared may fill their orbitals differently. The values are for the one that ends lowest. Spins are parallel out to 3.87 Å, and opposed in all of the Ce–Ce pairs at 4.59 Å and in none at 5.49 Å. The spins form alternating (001) layers, 4.6 Å apart.", "This is the lowest state found from 11 collinear starts. The list's distances and energies, per Ce, are from rougher runs with fewer k-points, on the structure relaxed from parallel spins. With the two compared states relaxed and with the full k-points, this state lies 100 meV per Ce below parallel spins. The list leaves out further states, from −61 up.", "In our runs on such 4f spins, the parallel order and the best opposed one mostly lie within a few meV, so a difference this large probably comes from another filling of the 4f orbitals. So the order is in doubt."]}}